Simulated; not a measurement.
{"formula": "PuRhHg", "space_group": "Cmcm", "property": "magnetic ground state among collinear orders", "method": {"name": "r²SCAN", "program": "dft", "known_error": "On compounds of Ce, Yb and the actinides in our tests, it told rightly whether a magnet has a net moment or is an antiferromagnet in 29 of 41, and gave moments to 30 of 43 that have no magnetic order."}, "notes": ["The moments are spins alone, and a site's is that within a sphere whose radius is about 0.4 of its atom's shortest bond.", "The values with spin–orbit coupling rest on a further run, with no atom moved and the spins started along c. All the others leave it out. A small change in an actinide's spin doesn't show that the coupling matters little.", "A partly filled 5f shell has several states in r²SCAN, and a calculation can end in one that is up to 0.1 eV per atom above the lowest, with another gap and another ranking of the magnetic orders. In our tests, r²SCAN's volumes for metals with moments on plutonium ran from 6% too small to 10% too large.", "The moments on plutonium are the spins alone, without the orbital moment, which opposes the spin and is usually as large or larger. The real moments on plutonium, and their order, may be quite different, and in many such metals they vanish. With five 5f electrons plutonium's real moment is about 1 μB at most, and with six it is zero, so a larger spin here doesn't mean a larger real moment.", "DFT can miss strong correlation in the 5f bands of plutonium, so the real states at the Fermi level may be quite different.", "r²SCAN can give a metal moments that are too large, or that the real one lacks, and can choose the wrong order."], "caution": "Some of these results are doubtful; see the notes after them.", "structure": {"cell": {"a": 3.776, "b": 17.797, "c": 3.897}, "sites": [["Pu", "4c", 0, 0.095, 0.25], ["Rh", "4c", 0, 0.4443, 0.25], ["Hg", "4c", 0, 0.2899, 0.25]], "relaxed_in": "r²SCAN", "starting_structure": "a guess, made by putting other elements into another crystal's structure, and relaxing or resizing it with learned potentials"}, "values": {"magnetic_order": "antiferromagnetic", "kind_of_order_is_decided_in_this_method": false, "net_moment_μB_per_formula_unit": 0.0, "site_moments_μB": {"Pu": [4.66, -4.66], "Rh": [0.2, -0.2]}, "with_spin_orbit": {"sizes_of_spin_moments_μB": {"Pu": 4.39, "Rh": 0.18}}, "without_it_on_the_same_k_points": {"sizes_of_spin_moments_μB": {"Pu": 4.66, "Rh": 0.2}}, "list_of_orders": [{"order": "parallel spins", "energy_meV_per_magnetic_atom": 0}, {"order": "the ground state's order (spins opposed in none of the Pu–Pu pairs at 3.81 Å, all at 3.87 Å, none at 3.89 Å and all at 6.16 Å)", "energy_meV_per_magnetic_atom": 5.3}, {"order": "spins opposed in none of the Pu–Pu pairs at 3.81 Å, none at 3.87 Å, none at 3.89 Å and all at 6.16 Å", "energy_meV_per_magnetic_atom": 8.5}, {"order": "spins opposed in none of the Pu–Pu pairs at 3.81 Å, all at 3.87 Å, none at 3.89 Å and none at 6.16 Å", "energy_meV_per_magnetic_atom": 19.9}, {"order": "spins opposed in all of the Pu–Pu pairs at 3.81 Å, half at 3.87 Å, all at 3.89 Å and half at 6.16 Å", "energy_meV_per_magnetic_atom": 21}]}, "ground_state": {"method": "r²SCAN", "program": "dft", "energy_above_hull_meV_per_atom": 0}, "notes_on_the_results": {"notes": ["By their coarse meshes of k-points, the list's energies can be several meV off.", "The magnetic order is undecided, since the lowest states are too close to rank with confidence. One of them has a net moment of 5.1 μB per formula unit, and the values are for another. Spins are parallel out to 3.78 Å, and opposed in half of the Pu–Pu pairs at 3.90 Å and in half at 5.43 Å. The spins form alternating (010) layers, 3.4 to 5.5 Å apart.", "This is the lowest state found from nine collinear starts. The list's distances and energies, per Pu, are from rougher runs with fewer k-points, on the structure relaxed from parallel spins. With the two compared states relaxed and with the full k-points, this state lies 0.5 meV per Pu below parallel spins. The list leaves out further states, from +33 up."]}}